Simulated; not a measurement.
{"formula": "NiPd3Si4", "space_group": "P2_1/m", "property": "optical response and colour of a metal", "method": {"name": "r²SCAN", "program": "dft", "known_error": "In our tests on 21 metals, its reflectance near 633 nm missed the measured one by 4 percentage points in the median, but by 19 to 28 in copper, TiN and AuAl₂, and in an earlier test by 38 in VN."}, "notes": ["The spectrum is that of independent particles, without local fields or spin–orbit coupling. The free electrons' damping isn't calculated, but taken as 0.1 eV. The transitions between bands are smeared by 0.1 eV, and their lifetimes, which would smooth peaks and dips, are left out.", "A reflectance is a flat surface's at normal incidence, and the colour is that of its mirror reflection in daylight. They and ε are means over polarisations. The film is free-standing and has that mean ε, and the sunlight is AM1.5G. The sphere is far smaller than the wavelength, and a value for a range is a mean over photon energy.", "The lowest plasmon is taken as the first energy at which ε₁ rises through zero with an ε₂ under 2, or under 5 if that zero is sharp. The strongest peak of energy loss can lie far higher. Over 8 eV ε₁ often grazes zero, so the plasmon can be many eV wide, and another zero could have counted. Its energy hasn't been tested against measurement."], "structure": {"cell": {"a": 5.471, "b": 3.431, "c": 12.009, "beta": 90.19}, "sites": [["Ni", "2e", 0.0029, 0.25, 0.1501], ["Pd", "2e", 0.0065, 0.25, 0.6601], ["Pd", "2e", 0.501, 0.25, 0.0936], ["Pd", "2e", 0.5048, 0.25, 0.5995], ["Si", "2e", 0.1565, 0.25, 0.9619], ["Si", "2e", 0.1767, 0.25, 0.463], ["Si", "2e", 0.6821, 0.25, 0.2787], ["Si", "2e", 0.6971, 0.25, 0.7975]], "relaxed_in": "r²SCAN", "starting_structure": "an ordered model of a disordered alloy, made by putting other elements into a structure from the Materials Project or the Crystallography Open Database and relaxing it with the learned potential PET-OMat"}, "values": {"unscreened_plasma_energy_of_free_electrons_eV": 5.07, "least_unscreened_plasma_energy_over_polarisations_eV": 4.39, "polarisation_of_plasmon_and_onset": "in the direction in which the crystal conducts best", "lowest_plasmon_eV": 20.04, "interband_onset_eV": null, "reflectance_percent": {"450 nm": 50, "550 nm": 48, "633 nm": 48, "650 nm": 48}, "permittivity_at_633_nm": {"ε1": 5.5, "ε2": 18}, "interband_ε2": {"0.5 eV": 36, "0.75 eV": 20, "1 eV": 17, "1.25 eV": 14, "1.5 eV": 14, "2 eV": 18, "3 eV": 14, "5 eV": 9.8}, "colour_CIELAB": {"L*": 75, "a*": 0, "b*": -1, "C*": 1}, "sunlight_absorbed_by_an_opaque_piece_percent": 45, "daylight_through_a_10_nm_film_percent": 25, "width_of_hyperbolic_range_eV": 0.0, "absorption_of_a_small_sphere_in_water_um2_per_um3": {"400 to 700 nm": 14, "700 to 1350 nm": 7.8}, "mean_interband_ε2_from_800_to_2500_nm": 19}, "ground_state": {"method": "r²SCAN", "program": "dft", "energy_above_hull_meV_per_atom": 37, "magnetic_order": "none"}, "notes_on_the_results": {"notes": ["The free electrons' plasma energy is 5.07 eV (5.6 along a, 5.1 along b and 4.4 along c). The plasmon is given for light polarised in the direction in which the crystal conducts best. That polarisation's ε₁ first rises through zero at 1.47 eV, but with an ε₂ of 13 that is too damped to count as a plasmon. The lowest zero that is sharp, or has little loss, is the plasmon at 20.04 eV.", "Up to 8 eV, the mean ε₂ of the transitions between bands has a local peak of 18 at 2.4 eV. For light polarised in the direction in which the crystal conducts best, the ε₂ of the transitions between bands is already over 1 at 0.3 eV, the lowest energy that is looked at, so no onset is given. A clear window, in which it stays under 1 just above the plasmon, is looked for only where the plasmon lies under 5 eV.", "At 633 nm, depending on the polarisation, the reflectance runs from 43 to 52%, a contrast of 9 points.", "The absorption of a small sphere of it in water has no strong, clear peak between 0.5 and 5 eV, but rises to 52 μm² per μm³ by 5 eV. The sphere's plasmon needs ε₁ near −3.5 and a small ε₂.", "From 2.60 eV to 4.78 eV, ε₁ is negative for one polarisation and positive for another, and that is the widest of several such stretches. But to count as hyperbolic it has to be larger in size than ε₂ in both, and no such range is 0.05 eV wide. Within that stretch it comes nearest at 3.92 eV, where ε is −1.7 + 11i along b and 2.3 + 11i nearly perpendicular to the ab plane."]}, "run_times": {"this_property": ["r²SCAN single point with independent-particle optics (16 atoms, 264 k-points, 110 empty bands): 48 min on 16 vCPUs (AMD EPYC)."]}}